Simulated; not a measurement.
{"formula": "MnCr2Se3S", "space_group": "Cm", "property": "magnetic ground state among collinear orders", "method": {"name": "r²SCAN", "program": "dft", "known_error": "On insulators without a U in our tests, it told rightly whether a magnet has a net moment or is an antiferromagnet in 124 of 135, missed measured ordered moments by 0.4 μB on average, and gave an order to 9 of 22 that really have none. Its competing phases and elements may have used one too. Put on one zero, their energies agreed within 0.13 meV per atom in nine of ten, but about one magnetic run in fifty ended in another state."}, "notes": ["The moments are spins alone, and a site's is that within a sphere whose radius is about 0.4 of its atom's shortest bond.", "A label such as Cr1 counts that element's sites, in the structure's order."], "caution": "Some of these results are doubtful; see the notes after them.", "structure": {"cell": {"a": 13.469, "b": 3.651, "c": 6.307, "beta": 116.4}, "sites": [["Mn", "2a", 0, 0, 0], ["Cr", "2a", 0.2494, 0, 0.2541], ["Cr", "2a", 0.735, 0, 0.7711], ["Se", "2a", 0.3581, 0, 0.7086], ["Se", "2a", 0.6286, 0, 0.3158], ["Se", "2a", 0.865, 0, 0.2079], ["S", "2a", 0.1357, 0, 0.8337]], "relaxed_in": "r²SCAN", "starting_structure": "a calculated one from the Materials Project"}, "values": {"magnetic_order": "antiferromagnetic", "kind_of_order_is_decided_in_this_method": true, "net_moment_μB_per_formula_unit": 0.0, "site_moments_μB": {"Mn": [4.2, -4.2], "Cr1": [2.84, -2.84], "Cr2": [2.83, -2.83], "Se1": [0.05, -0.05], "Se2": [0.09, -0.09], "Se3": [0.11, -0.11], "S": [0.07, -0.07]}, "list_of_orders": [{"order": "the ground state's order (spins opposed in all of the Cr1–Mn pairs at 3.10 Å, none of the Cr2–Mn pairs at 3.19 Å, none of the Cr1–Cr2 pairs at 3.49 Å, none at 3.83 Å, all of the Cr2–Mn pairs at 4.45 Å, none of the Cr1–Mn pairs at 4.67 Å, half of the Cr2–Mn pairs at 4.86 Å and all of the Cr1–Cr2 pairs at 5.87 Å)", "energy_meV_per_magnetic_atom": -15.4}, {"order": "spins opposed in all of the Cr1–Mn pairs at 3.10 Å, all of the Cr2–Mn pairs at 3.19 Å, half of the Cr1–Cr2 pairs at 3.49 Å, half at 3.83 Å, half of the Cr2–Mn pairs at 4.45 Å, half of the Cr1–Mn pairs at 4.67 Å, 1/4 of the Cr2–Mn pairs at 4.86 Å and all of the Cr1–Cr2 pairs at 5.87 Å", "energy_meV_per_magnetic_atom": -9.2}, {"order": "spins opposed in all of the Cr1–Mn pairs at 3.10 Å, none of the Cr2–Mn pairs at 3.19 Å, none of the Cr1–Cr2 pairs at 3.49 Å, all at 3.83 Å, all of the Cr2–Mn pairs at 4.45 Å, none of the Cr1–Mn pairs at 4.67 Å, none of the Cr2–Mn pairs at 4.86 Å and none of the Cr1–Cr2 pairs at 5.87 Å", "energy_meV_per_magnetic_atom": -8.2}, {"order": "parallel spins", "energy_meV_per_magnetic_atom": 0}, {"order": "Cr opposed to Mn (spins opposed in all of the Cr1–Mn pairs at 3.10 Å, all of the Cr2–Mn pairs at 3.19 Å, none of the Cr1–Cr2 pairs at 3.49 Å, none at 3.83 Å, all of the Cr2–Mn pairs at 4.45 Å, all of the Cr1–Mn pairs at 4.67 Å, all of the Cr2–Mn pairs at 4.86 Å and none of the Cr1–Cr2 pairs at 5.87 Å)", "energy_meV_per_magnetic_atom": 1.2}]}, "ground_state": {"method": "r²SCAN", "program": "dft", "energy_above_hull_meV_per_atom": 30}, "notes_on_the_results": {"notes": ["By their coarse meshes of k-points, the list's energies can be several meV off.", "Spins are opposed in all of the Cr1–Mn pairs at 3.01 Å and in none of the Cr2–Mn pairs at 3.20 Å. The spins form (100) layers 2.9 to 3.1 Å apart, two up and two down.", "This is the lowest state found from 24 collinear starts. The list's distances and energies, per Mn or Cr atom, are from rougher runs with fewer k-points, on the structure relaxed from parallel spins. With the two compared states relaxed and with the full k-points, this state lies 20 meV per Mn or Cr atom below parallel spins. The list leaves out further states, from −6.4 up.", "Without a U, the gap in r²SCAN of a compound with moments on an open d shell can be several times too narrow."]}}